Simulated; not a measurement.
{"formula": "Zr4Ni2S", "space_group": "C2/m", "property": "orbital make-up of the electronic states", "method": {"name": "r²SCAN, with Löwdin's projections of the states", "program": "our DFT code", "known_error": "In our tests on 61 crystals, our DFT code and VASP agreed within 0.05 eV on a centre and 1 point on a share nine times in ten, but another choice of orbitals often changes a share by 10 to 60% of itself, and typically moves a centre by 0.1 eV, or by 0.3 for an early metal's d and 0.7 for a metal's p."}, "notes": ["Our DFT code projects the states on free atoms' orbitals, made orthogonal by Löwdin's method, and our own script averages over energy, so counts and shares are approximate.", "A shell's centre is the mean energy of the middle 80% of its filled states, over all its element's atoms, and its marks are the means around their 10% and 90% points. Its count includes its share of the bonds, so a formally empty shell has one too.", "Energies are from the Fermi level, and states are counted down to −12 eV, or −17 for Zr 4d and S 3p. A shell may have gaps between its marks, so its centre is a mean and needn't be a level. Weight in a distant band can pull a mark far out, and the centre too.", "Densities of states are of both spins, and are converged to about 5%, except beside narrow peaks and in dips. Those at the Fermi level are averaged over about 0.1 eV, so beside a steep edge they take in its tail.", "The rest of the states lies in shells that aren't named, such as most elements' outer s, or in no orbital, as between the atoms. Most metals' empty p shells aren't projected on, so their neighbours' counts and shares take in part of that weight."], "structure": {"cell": {"a": 11.465, "b": 3.48, "c": 7.89, "beta": 125.41}, "sites": [["Zr", "4i", 0.0885, 0, 0.3828], ["Zr", "4i", 0.3129, 0, 0.9017], ["Ni", "4i", 0.3833, 0, 0.3313], ["S", "2a", 0, 0, 0]], "relaxed_in": "r²SCAN", "starting_structure": "a calculated one from the Alexandria database"}, "values": {"filled_shells": {"Zr 4d": {"electrons_per_atom": 3.1, "centre_eV": -2.06, "lower_mark_eV": -5.4, "upper_mark_eV": -0.4}, "Ni 3d": {"electrons_per_atom": 8.8, "centre_eV": -2.33, "lower_mark_eV": -3.1, "upper_mark_eV": -1.3}, "S 3p": {"electrons_per_atom": 4.4, "centre_eV": -5.83, "lower_mark_eV": -6.6, "upper_mark_eV": -3.5}}, "states_at_the_fermi_level_per_eV_per_atom": 0.61, "mean_states_per_eV_per_atom_in_ranges_from_the_fermi_level": {"−1.5 to 0 eV": 0.85, "−0.3 to 0 eV": 0.67, "0 to 0.3 eV": 0.58, "0 to 1.5 eV": 0.79}, "shares_at_the_fermi_level_percent": {"Zr 4d": 66, "Ni 3d": 16, "S 3p": 1, "the rest": 17}, "states_at_the_fermi_level_per_eV_per_atom_of_its_element": {"Zr 4d": 0.71, "Ni 3d": 0.34, "S 3p": 0.058}}, "ground_state": {"method": "r²SCAN", "program": "our DFT code", "energy_above_hull_meV_per_atom": 45, "magnetic_order": "none"}, "notes_on_the_results": {"notes": ["Within 1.5 eV of the Fermi level the density of states, per eV and atom and averaged over about 0.1 eV, is highest (1.12) at +0.70 eV. It stays above half of that from +0.33 to +1.28 eV. Within 1.5 eV of the Fermi level it is lowest (0.52) at +1.35 eV."]}, "run_times": {"this_property": ["Our DFT code, r²SCAN single point with density of states (7 atoms, 11×11×11 k-mesh, 21×21×21 k-mesh for the density of states): 86 s on 16 vCPUs (AMD EPYC)."]}}